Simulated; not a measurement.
{"formula": "Cd2TeSe", "space_group": "P3m1", "property": "surface energy and band edges", "of": {"face": "(1 0 -1 0)", "terminations": ["CdTe, with CdSe at 1.29 Å beneath it as cut", "CdSe, with CdTe at 1.29 Å beneath it as cut"]}, "method": {"name": "r²SCAN+rVV10 on a slab, with HSE06 for the band edges that are marked so", "program": "dft", "known_error": "In our tests on ten faces, ionisation energies were on average 0.4 eV off in HSE06 and 0.8 in r²SCAN, and up to 1.1 and 1.7 too low (MgO), and seven faces' affinities 0.3 and 0.4 eV off on average, and up to 0.9 and 1.2; the surface energy is untested."}, "notes": ["The cut breaks 3.1 Cd–Se (2.69 Å) and 3.1 Cd–Te (2.78 Å) bonds per nm², for the two new faces together.", "The slab's two sides differ, so its energy and stress are their means, and any pair of numbers is in the order of the terminations.", "The slab is bare and stoichiometric. A learned potential (PET-OMat) chose its cut and starting positions, from which r²SCAN+rVV10 relaxed it, with its middle held. A reconstruction may have been missed.", "The remaining notes are on the crystal's structure and ground state.", "Without spin–orbit coupling, a narrow gap in r²SCAN+rVV10 of a compound of Sb, Te, Hg or Tl can be too wide as well as too narrow.", "With spin–orbit coupling a gap in r²SCAN+rVV10 is usually too narrow, so it needn't be nearer the real one than the gap without."], "caution": "The crystal's structure or ground state is in some doubt; see the notes after the results.", "structure": {"cell": {"a": 4.459, "c": 7.303}, "sites": [["Cd", "1a", 0, 0, 0], ["Cd", "1b", "1/3", "2/3", 0.4678], ["Te", "1a", 0, 0, 0.613], ["Se", "1b", "1/3", "2/3", 0.1059]], "relaxed_in": "r²SCAN+rVV10", "starting_structure": "a calculated one from the Materials Project", "slab": {"atoms": 24, "thickness_A": 23.2, "surface_cell": {"a": 4.46, "b": 7.3, "gamma": 90.0}}}, "values": {"mean_surface_energy_J_per_m2": 0.34, "ionisation_energy_eV": [5.57, 5.53], "electron_affinity_eV": [4.92, 4.88], "ionisation_energy_hse06_eV": [5.81, 5.75], "electron_affinity_hse06_eV": [4.74, 4.68], "mean_tensile_surface_stress_averaged_over_directions_N_per_m": 0.2, "outer_atoms_move_out_from_slab_middle_A": [{"Cd": -0.79, "Te": 0.42}, {"Cd": -0.61, "Se": -0.06}]}, "ground_state": {"method": "r²SCAN+rVV10", "program": "dft", "energy_above_hull_meV_per_atom": 21, "magnetic_order": "none"}, "notes_on_the_results": {"notes": ["The values leave out spin–orbit coupling, which takes the crystal's gap from 0.64 to 0.39 eV, and can move both band edges.", "The remaining notes are on the crystal's structure and ground state.", "Another structure of this formula, one from the Materials Project in space group P-4m2, lies 6 meV per atom below the crystal."]}, "run_times": {"this_property": ["The learned potential PET-OMat, first guess at the structure, which DFT may not use (4 atoms): 10 s on 4 vCPUs (AMD EPYC).", "The learned potential PET-OMat, screening and relaxations of candidate slabs, 3 runs (at most 128 atoms): from 39 s (1 face) to 2.8 min (12 faces) on 16 vCPUs (AMD EPYC), summing to 4.3 min.", "r²SCAN+rVV10 relaxation in a fixed cell, 8 runs (cell with vacuum): from 31 s (16 atoms, 20 k-points, 5 steps) to 6.9 min (64 atoms, 9 k-points, 12 steps) on 16 vCPUs (AMD EPYC), summing to 19 min.", "r²SCAN+rVV10 single point, 17 runs: from 14 s (16 atoms, 28 k-points, cell with vacuum) to 7.1 min (64 atoms, 42 k-points, cell with vacuum) on 16 vCPUs (AMD EPYC), summing to 30 min.", "r²SCAN+rVV10 single point, 4 runs: from 15 s (4 atoms, 256 k-points) to 34 s (8 atoms, 156 k-points) on 4 vCPUs (AMD EPYC), summing to 98 s.", "r²SCAN+rVV10 single point with band energies, 4 runs (cell with vacuum): from 77 s (24 atoms, 28 k-points, bands at 26 k-points) to 4.5 min (64 atoms, 12 k-points, bands at 14 k-points) on 16 vCPUs (AMD EPYC), summing to 12 min.", "r²SCAN+rVV10 single point with band energies, 2 runs (4 atoms, bands at 1 k-point): 7 s (144 k-points) and 8 s (196 k-points) on 4 vCPUs (AMD EPYC).", "HSE06 single point (4 atoms, 144 k-points): 11 s on 16 vCPUs (AMD EPYC).", "HSE06 single point, 2 runs (cell with vacuum): 5.3 min (16 atoms, 12 k-points) and 20 min (28 atoms, 9 k-points) on 16 vCPUs (AMD EPYC).", "HSE06 single point, 2 runs (48 atoms, 4 k-points, cell with vacuum): 38 min each on 32 vCPUs (AMD EPYC).", "Together these used 65 vCPU-hours.", "These runs were for 4 cuts of its faces together."]}}